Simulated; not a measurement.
{"formula": "LiTlCl4", "space_group": "P-42c", "property": "band gap", "method": {"name": "HSE06, without phonons or spin–orbit coupling, but for the values that name the coupling", "program": "dft", "known_error": "In our tests on 150 semiconductors to which it gave 1 to 4 eV, HSE06 missed the measured gap by 0.3 eV on average, and was up to about 1 eV too narrow in ionic ones."}, "notes": ["The change that spin–orbit coupling makes to the gap is from HSE06 made self-consistent with it."], "values": {"band_gap_eV": 3.61, "gap_type": "direct", "valence_top_at": "Γ", "conduction_bottom_at": "Γ", "least_direct_gap_eV": 3.61, "band_gap_with_spin_orbit_eV": 3.59, "least_direct_gap_with_spin_orbit_eV": 3.59}, "structure": {"cell": {"a": 5.341, "c": 11.151}, "sites": [["Li", "2e", 0, 0, 0], ["Tl", "2b", 0.5, 0, 0.25], ["Cl", "8n", 0.2667, 0.2412, 0.6205]], "relaxed_in": "r²SCAN+rVV10", "starting_structure": "a calculated one from the Alexandria database"}, "ground_state": {"method": "r²SCAN+rVV10", "program": "dft", "energy_above_hull_meV_per_atom": 51, "band_gap_eV": 2.69, "band_gap_with_spin_orbit_eV": 2.67, "magnetic_order": "none"}, "notes_on_the_results": {"notes": ["The remaining notes are on the crystal's structure and ground state.", "Another structure of this formula, one from Alexandria in space group C2/m, lies 50 meV per atom below the crystal."]}, "run_times": {"this_property": ["HSE06 single point with band energies (12 atoms, 36 k-points, bands at 3 k-points): 18 s on 16 vCPUs (Intel Xeon).", "HSE06 single point (12 atoms, 18 k-points): 8 s on 16 vCPUs (Intel Xeon).", "HSE06+SOC single point (12 atoms, 18 k-points): 80 s on 16 vCPUs (Intel Xeon).", "Together these used 28 vCPU-minutes."]}}